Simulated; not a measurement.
{"formula": "CuCd2(PO4)2", "space_group": "P-1", "property": "refractive index and optical absorption", "method": {"name": "r²SCAN by independent particles, moved to HSE06's gap, without excitons, local fields, phonons or spin–orbit coupling", "program": "dft", "known_error": "We have no test on magnets, and in our tests on 54 other crystals with direct gaps over 1.2 eV, it missed the refractive index measured below the gap by 3% on average."}, "notes": ["The onsets share the error of HSE06's gap. In our tests on nine magnetic oxides of copper, HSE06's gap was always wider than the measured one, by 1.4 eV on average.", "The remaining notes are on the crystal's structure and ground state.", "r²SCAN can choose the wrong magnetic order, or give one to a crystal that really has none."], "caution": "Some of these results are doubtful; see the notes after them.", "structure": {"cell": {"a": 4.784, "b": 5.618, "c": 6.752, "alpha": 74.44, "beta": 86.59, "gamma": 70.13}, "sites": [["Cu", "1a", 0, 0, 0], ["Cd", "2i", 0.2964, 0.2813, 0.3096], ["P", "2i", 0.3726, 0.3171, 0.787], ["O", "2i", 0.204, 0.6028, 0.6767], ["O", "2i", 0.2301, 0.2236, 0.9929], ["O", "2i", 0.3091, 0.6941, 0.1621], ["O", "2i", 0.3801, 0.1333, 0.6519]], "relaxed_in": "r²SCAN", "starting_structure": "a measured one from the Crystallography Open Database"}, "values": {"refractive_index_at_long_wavelengths": 1.71, "electronic_permittivity": 2.92, "refractive_index_at_589_nm": 1.73, "refractive_index_at_589_nm_by_polarisation": {"at 23° from c": 1.67, "at 30° from b": 1.75, "at 48° from a": 1.78}, "birefringence_at_long_wavelengths": 0.097, "birefringence_at_589_nm": 0.111, "abbe_number": 46, "onset_of_direct_absorption_at_1_per_μm_eV": 4.24, "onset_above_band_gap_eV": 0.13, "onset_of_direct_absorption_at_10_per_μm_eV": 4.77, "direct_absorption_at_589_nm_per_μm": 0, "efficiency_of_an_ideal_solar_cell_0.5_μm_thick_by_direct_absorption_percent": 0.0}, "ground_state": {"method": "r²SCAN", "program": "dft", "energy_above_hull_meV_per_atom": 0, "magnetic_order": "antiferromagnetic"}, "notes_on_the_results": {"notes": ["Every transition is moved up by 2.24 eV, which makes the least direct gap 4.13 eV, as in HSE06. That is also its band gap, to within 0.02 eV.", "The transition across r²SCAN's least direct gap is forbidden or nearly so: its Kane energy 2|p|²/m is under 0.01 eV. No transition at that point up to 3.0 eV higher has a mean Kane energy of 1 eV.", "Some polarisation reaches 1 per μm at 4.14 eV, but from 4.39 to 4.69 eV none does, and only at 4.89 eV do they all. The first polarisation lies at 18° from a and the last at 17° from c, 83° apart. In between, the strongest absorption falls back to 0.00 per μm, at 4.51 eV.", "Up to 11 eV, the mean ε₂, smoothed, has peaks of 1.0 at 5.1 eV, 0.75 at 5.6 eV, 0.82 at 6.4 eV and 1.6 at 9.1 eV.", "The shift exceeds the gap that it corrects, so the strength of the absorption near the edge is uncertain. Where that absorption is strong, the index is uncertain too, even at long wavelengths. In a magnet one shift for all transitions is crude, and those within an ion's own shell, which colour many such crystals, are missing. Local fields, which are strong in a molecule or a molecular ion, would lower the index most along its bonds, and can halve the birefringence.", "A weaker band lies below the main absorption, and the onset at 1 per μm may be either's.", "The remaining notes are on the crystal's structure and ground state.", "Without a U, the gap in r²SCAN of a compound with moments on an open d shell can be several times too narrow."]}, "run_times": {"this_property": ["HSE06 single point with band energies (26 atoms, 30 k-points, bands at 9 k-points, spin-polarised): 2.1 min on 16 vCPUs (AMD EPYC).", "r²SCAN single point with independent-particle optics, 2 runs (26 atoms, 120 k-points, spin-polarised): 81 s (1 k-point for the optics, 37 empty bands) and 26 min (73 empty bands) on 16 vCPUs (AMD EPYC).", "Together these used 7.8 vCPU-hours."]}}